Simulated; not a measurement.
{"formula": "Ba4BiAsO", "space_group": "I4mm", "property": "Seebeck coefficient against doping and temperature", "of": {"carriers": "electrons"}, "method": {"name": "Boltzmann equation at a constant relaxation time, on r²SCAN's bands with spin–orbit coupling and without rVV10", "program": "The DFT code and BoltzTraP2 26.3.1", "known_error": "In our tests on 18 doped crystals with gaps under 1 eV in r²SCAN, it missed 76 measured coefficients by 24 μV/K in the median, and nine in ten by under 100. Our checks add no k-points between the lines that a note describes, so a value can occasionally be off by several times what they show, above all where many bands cross near an edge, as in a supercell."}, "notes": ["Each mass is that of one parabolic band with as many electrons and the same conductivity or Seebeck coefficient. Those are of the electrons alone, and count the undoped crystal's own among them.", "The values without an axis are for grains of all orientations side by side.", "While one sign of carrier conducts, the coefficient depends on how the relaxation time changes with energy, and not on its length. The second set of values has scattering in proportion to the density of states, which in doped crystals missed measurements by more, nearly always falling short, and sometimes had the wrong sign.", "Doping only moves the Fermi level in the static crystal's bands, which is crude at 10²¹ per cm³. Phonon drag and polarons are left out, and whether the crystal can be so doped or so heated isn't calculated.", "The remaining notes are on the crystal's structure and ground state.", "The ground state's two gaps alone don't show whether spin–orbit coupling has inverted the bands.", "Without spin–orbit coupling, the gap in r²SCAN+rVV10 of a compound of Pb, Bi or Po can be far wider than the real one, as it is in PbTe and Bi₂Te₃.", "With spin–orbit coupling a gap in r²SCAN+rVV10 is usually too narrow, unless the bands are inverted, so it needn't be nearer the real one than the gap without."], "caution": "Some of these results are doubtful; see the notes after them.", "values": {"net_doping_per_cm3": [1e+18, 1e+19, 1e+20, 1e+21], "seebeck_coefficient_microvolt_per_K": {"300 K": [-340, -160, -50, -36], "600 K": [-431, -250, -103, -64], "900 K": [-193, -309, -159, -89]}, "seebeck_coefficient_with_scattering_by_density_of_states_microvolt_per_K": {"300 K": [-284, -108, -6, -13], "600 K": [-365, -181, -28, -6], "900 K": [-195, -226, -63, 1]}, "seebeck_coefficient_by_axis_microvolt_per_K": {"a": {"300 K": [-340, -159, -52, -33], "600 K": [-432, -252, -107, -60], "900 K": [-187, -310, -162, -83]}, "c": {"300 K": [-345, -164, -35, -105], "600 K": [-426, -238, -63, -153], "900 K": [-274, -286, -122, null]}}, "conductivity_over_relaxation_time_1e18_per_ohm_m_s": {"300 K": [0.1, 0.97, 6.8, 31], "600 K": [0.086, 0.81, 6.1, 31], "900 K": [0.17, 0.67, 5.3, 30]}, "conductivity_over_relaxation_time_by_axis_1e18_per_ohm_m_s": {"a": {"300 K": [0.14, 1.3, 9.3, 45], "600 K": [0.12, 1.1, 8.4, 44], "900 K": [0.23, 0.93, 7.4, 42]}, "c": {"300 K": [0.028, 0.27, 1.8, 4.0], "600 K": [0.023, 0.22, 1.4, 4.8], "900 K": [0.036, 0.16, 1.1, 5.6]}}, "undoped_seebeck_coefficient_microvolt_per_K": {"300 K": -26, "600 K": -34, "900 K": -45}, "undoped_seebeck_coefficient_with_scattering_by_density_of_states_microvolt_per_K": {"300 K": -135, "600 K": -108, "900 K": -91}, "undoped_seebeck_coefficient_by_axis_microvolt_per_K": {"a": {"300 K": -8, "600 K": -21, "900 K": -36}, "c": {"300 K": -250, "600 K": -205, "900 K": -171}}, "undoped_conductivity_over_relaxation_time_1e18_per_ohm_m_s": {"300 K": 3.1e-05, "600 K": 0.015, "900 K": 0.15}, "undoped_conductivity_over_relaxation_time_by_axis_1e18_per_ohm_m_s": {"a": {"300 K": 4.3e-05, "600 K": 0.021, "900 K": 0.21}, "c": {"300 K": 6.9e-06, "600 K": 0.0032, "900 K": 0.029}}, "undoped_carriers_of_each_sign_per_cm3": {"300 K": 150000000000000.0, "600 K": 9.4e+16, "900 K": 1.2e+18}, "fermi_level_above_the_conduction_band_bottom_eV": {"300 K": [-0.04, 0.04, 0.2, 0.5], "600 K": [-0.14, -0.01, 0.17, 0.49], "900 K": [-0.22, -0.09, 0.13, 0.47]}, "conductivity_mass_in_electron_masses": {"300 K": [0.27, 0.29, 0.41, 0.9], "600 K": [0.33, 0.35, 0.46, 0.91], "900 K": [0.42, 0.43, 0.53, 0.95]}, "seebeck_mass_in_electron_masses": {"300 K": [0.3, 0.31, 0.37, 1.2], "600 K": [0.33, 0.34, 0.4, 1.1], "900 K": [0.39, 0.4, 0.48, 1.0]}, "highest_power_factor_over_relaxation_time_1e10_W_per_m_K2_s": {"300 K": 4.2, "600 K": 13, "900 K": 23}, "doping_at_that_power_factor_per_cm3": {"300 K": 9e+20, "600 K": 1e+21, "900 K": 1e+21}, "seebeck_coefficient_at_that_power_factor_microvolt_per_K": {"300 K": -38, "600 K": -64, "900 K": -89}, "with_a_coefficient_of_at_least_100_microvolt_per_K": {"highest_power_factor_over_relaxation_time_1e10_W_per_m_K2_s": {"300 K": 2.5, "600 K": 6.7, "900 K": 21}, "doping_at_that_power_factor_per_cm3": {"300 K": 1e+19, "600 K": 5e+19, "900 K": 6e+20}, "seebeck_coefficient_at_that_power_factor_microvolt_per_K": {"300 K": -135, "600 K": -136, "900 K": -101}}, "gap_of_these_bands_eV": 0.54}, "structure": {"cell": {"a": 5.169, "c": 18.385}, "sites": [["Ba", "2a", 0, 0, 0], ["Ba", "2a", 0, 0, 0.3566], ["Ba", "4b", 0, 0.5, 0.1608], ["Bi", "2a", 0, 0, 0.8048], ["As", "2a", 0, 0, 0.5341], ["O", "2a", 0, 0, 0.1395]], "relaxed_in": "r²SCAN+rVV10", "starting_structure": "a calculated one, made by putting other elements into a structure from the Materials Project or the Crystallography Open Database and relaxing it with the learned potential PET-OMat"}, "ground_state": {"method": "r²SCAN+rVV10", "program": "dft", "energy_above_hull_meV_per_atom": 0, "magnetic_order": "none"}, "notes_on_the_results": {"notes": ["The undoped crystal's own electrons and holes change the coefficient by 10 μV/K or more up to 10¹⁸ per cm³ at 600 K and up to 10¹⁹ at 900 K, and the second set's often at heavier doping and lower temperature too. Those values hang on the gap, and on giving electrons and holes the same relaxation time. r²SCAN usually makes a gap too narrow. HSE06 gives these bands a gap of 0.70 eV.", "The bands have a gap of 0.54 eV, against a gap of 0.91 eV without spin–orbit coupling.", "Within 0.3 eV of their bottom, the conduction bands have minima at the zone-boundary point k = (0, 0, 1) (one valley). Here k is in the reciprocal axes of the conventional cell. Valleys with a barrier of under 15 meV between them count as one. Where two bands cross, the interpolation can make the crossing look like a valley.", "The sums count the calculated bands' states within 1.2 eV of the band edges, with BoltzTraP2's limit on the Fermi function's argument (fd._FD_XMAX) set to 60. For the second set, our script finds the mean squared velocity at each energy in bins of 0.005 meV, on up to eight randomly shifted k-meshes.", "BoltzTraP2 interpolated the bands from 157 k-points that symmetry leaves distinct, and misses further points near the edges by about 1 meV. The crystal's lattice planes lie up to 9.2 Å apart, so each k-point near a band edge was put on a line of 12 across the zone, at right angles to those planes. As a check, the sums were repeated with lines of half as many, and with a Fourier series that is smoother from one line to the next, each time with other random shifts. That changes the given tables of Seebeck coefficients and conductivities by 5% or less, with a coefficient's size taken as at least 86 μV/K and at most 500. Any that it changes by over 5%, or doesn't give, is null, as is an axis's coefficient wherever its conductivity is. So is any mass or power factor that rests on one, or itself changes by over 10%, or whose best doping isn't settled.", "The undoped values hang on the gap, and the coefficient above all on the assumption that electrons and holes have the same relaxation time. At 300 and 600 K they hold only for a perfect crystal, since a real one's defects can outnumber so few carriers.", "The highest power factor is sought among the dopings of 10¹⁷ to 10²¹ per cm³ that give the coefficient the carriers' own sign, and leave the Fermi level within 0.5 eV of the gap. At 600 and 900 K it is still rising at one of those limits. At 300, 600 and 900 K its coefficient is under 100 μV/K in size, so the carriers' own conduction of heat would leave a poor thermoelectric."]}, "run_times": {"this_property": ["r²SCAN single point, 2 runs (7 atoms): 7 s (75 k-points) and 9 s (147 k-points) on 4 vCPUs (Intel Xeon 6975P-C).", "r²SCAN single point with band energies, 2 runs (7 atoms, 100 k-points): 9 s (bands at 3 k-points) and 23 s (bands at 61 k-points) on 4 vCPUs (Intel Xeon 6975P-C).", "r²SCAN+SOC single point with band energies, 3 runs (7 atoms, 72 k-points): from 11 s (bands at 20 k-points) to 20 s (bands at 43 k-points) on 16 vCPUs, summing to 45 s.", "r²SCAN+SOC single point with band energies (7 atoms, 72 k-points, bands at 7 k-points): 40 s on 4 vCPUs (Intel Xeon).", "r²SCAN+SOC single point with band energies (7 atoms, 72 k-points, bands at 89 k-points): 2.2 min on 4 vCPUs (Intel Xeon).", "BoltzTraP2, band interpolation and Boltzmann transport, 3 runs (7 atoms, 18 bands): from 31 s (115 irreducible k-points) to 42 s (157 irreducible k-points) on 4 vCPUs (AMD EPYC), summing to 1.7 min.", "BoltzTraP2, band interpolation and search for valleys (7 atoms, 18 bands, 74 irreducible k-points): 4 s on 4 vCPUs (AMD EPYC).", "Together these used 34 vCPU-minutes."]}}